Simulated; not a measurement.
{"formula": "InSn4Bi", "space_group": "C2/m", "property": "electric field gradients and quadrupole couplings", "method": {"name": "r²SCAN", "program": "dft", "known_error": "In our tests on 74 crystals, 83 quadrupole couplings of various elements lay typically 10% from the measured ones, and within 25% four times in five, though small ones can be far off."}, "notes": ["The gradients are for atoms at rest. Vzz is the tensor's principal value of largest size. A coupling is the size of eQVzz/h, for the isotope's tabulated quadrupole moment Q (Stone, IAEA, INDC(NDS)-0833, 2021, and for Bi arXiv:2503.19488). A site's number counts its element's sites in the structure's order. The gradients are calculated with harder PAW data than usual, which can change the gradients at elements other than Bi by about a tenth.", "Spin–orbit coupling is left out, which can move the gradients at and beside In, Sn and Bi. In our tests it moved some heavy elements' by next to nothing, and Bi's in Bi₂Se₃ by over half.", "The remaining notes are on the crystal's structure and ground state.", "r²SCAN puts grey tin, the reference for Sn, about 0.1 eV per atom too far below white tin, the metal (against the real difference in Mehl et al., arXiv:2010.07168). So a metal's formation energy can be about 0.1 eV too high for each Sn atom, as our fit to measured intermetallics also finds, with a wide scatter. That changes its energy above the hull only where elemental Sn is a competing phase."], "caution": "Some of these results are doubtful; see the notes after them.", "values": {"sites": {"In": {"Vzz_1e21_V_per_m2": 8.06, "asymmetry": 0.52, "isotope": "115In", "quadrupole_coupling_size_MHz": 150, "highest_NQR_line_MHz": 24.5}, "Sn1": {"Vzz_1e21_V_per_m2": -3.85, "asymmetry": 0.38}, "Sn2": {"Vzz_1e21_V_per_m2": null}, "Bi": {"Vzz_1e21_V_per_m2": -12.7, "asymmetry": 0.1, "Vzz_axis": "towards a neighbouring In", "isotope": "209Bi", "quadrupole_coupling_size_MHz": 130, "highest_NQR_line_MHz": 21.7}}}, "structure": {"cell": {"a": 8.954, "b": 5.446, "c": 7.004, "beta": 94.39}, "sites": [["In", "2a", 0, 0, 0], ["Sn", "4i", 0.33, 0, 0.3178], ["Sn", "4i", 0.3389, 0, 0.8726], ["Bi", "2c", 0, 0, 0.5]], "relaxed_in": "r²SCAN", "starting_structure": "a calculated one from the Alexandria database"}, "ground_state": {"method": "r²SCAN", "program": "dft", "energy_above_hull_meV_per_atom": 219, "magnetic_order": "none"}, "notes_on_the_results": {"notes": ["In 10²¹ V/m², Vzz comes out as +1.23 (asymmetry 0.63) at Sn2. That isn't given as a value, since it changes much with the k-points.", "By Löwdin's projections, Bi's p orbital along the axis of Vzz holds 1.05 electrons, and the two across it 1.00 each on average. These counts move charge from anions to cations, so they compare only between sites with like neighbours, and to about 0.03 electron. In our tests an imbalance of under 0.2 electron followed the gradient poorly.", "At In and Sn1, a coarser mesh of k-points may change the gradient by up to a quarter, or by 0.04 × 10²¹ V/m² where it is small."]}, "run_times": {"this_property": ["r²SCAN single point with electric field gradients, 2 runs (6 atoms, 800 eV cutoff): 37 s (1,152 k-points) and 84 s (2,268 k-points) on 16 vCPUs (AMD EPYC).", "r²SCAN single point (6 atoms, 576 k-points): 41 s on 4 vCPUs (AMD EPYC).", "Together these used 35 vCPU-minutes."]}}